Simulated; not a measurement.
{"formula": "Nb3Sn", "space_group": "Pm-3n", "property": "sound speeds, the Debye temperature, and rough estimates of the thermal conductivity", "method": {"name": "Christoffel's equation for sound, starting from the crystal as relaxed in rev-vdW-DF2", "program": "VASP 6.6.1", "run_in": "rev-vdW-DF2", "by_quantity": ["Debye temperature, longitudinal speed of sound, transverse speed of sound: rev-vdW-DF2, from the elastic constants"], "in_general": "The elastic constants, from strained cells in the ground state's own method, give the speeds and the Debye temperature. Cahill's model gives the conductivity of a glass, and Slack's formula a rough one for the crystal, with no scattering calculated and the anharmonicity guessed from Poisson's ratio. In our test on 51 measured crystals, with r²SCAN's elastic constants, Slack's was typically off by a factor of 2.6, either way. The ground state's own program gives the stresses. Our own scripts fit the elastic constants to them, and apply the published formulas."}, "structure": {"cell": {"a": 5.288}, "sites": [["Nb", "6c", 0.25, 0, 0.5], ["Sn", "2a", 0, 0, 0]], "relaxed_in": "rev-vdW-DF2", "starting_structure": "a measured one from the Crystallography Open Database"}, "values": {"longitudinal_sound_speed_of_a_polycrystal_in_km/s": 4.91, "shear_sound_speed_of_a_polycrystal_in_km/s": 1.92, "Debye_mean_of_the_sound_speeds_in_km/s": 2.17, "highest_sound_speed_in_any_direction_in_km/s": 5.06, "lowest_sound_speed_in_any_direction_in_km/s": 1.75, "acoustic_impedance_of_a_polycrystal_in_MRayl": 43.8, "Debye_temperature_from_the_elastic_constants_in_K": 244, "least_lattice_thermal_conductivity_at_300_K_by_Cahill's_model_in_W/(m_K)": 0.64, "lattice_thermal_conductivity_at_300_K_by_Slack's_formula_in_W/(m_K)": null}, "notes_on_the_results": {"notes": ["Sound, from the elastic constants by VASP's rev-vdW-DF2: in a polycrystal 4.91 km/s lengthwise and 1.92 in shear, from a bulk modulus of 171 GPa, a shear modulus of 32.9 GPa and a density of 8.93 g/cm³. Its acoustic impedance is 43.8 MRayl.", "The three waves' speeds in km/s are 5.06, 1.75 and 1.75 along a. Over all directions they range from 1.75 to 5.06.", "Debye temperature: 244 K, from a mean speed of 2.17 km/s, which is over the single crystal's directions and weights the slowest waves most.", "Cahill's model gives 0.64 W/(m K) at 300 K for the conductivity that its lattice would have as a glass, which is roughly the least that it could have.", "In rev-vdW-DF2 it is a metal, whose electrons carry and scatter heat, so Slack's estimate is left out."]}, "run_times": {"this_calculation": ["The learned potential PET-OMat, finite-difference Hessian to precondition DFT's relaxation, 2 runs (8 atoms): 8 s each on 4 vCPUs (Intel Xeon).", "VASP, rev-vdW-DF2 relaxation in a fixed cell for the elastic constants, 2 runs (8 atoms, 13×13×13 k-mesh, 6 steps): 49 to 52 min each on 16 vCPUs (AMD EPYC).", "Together these used 27 vCPU-hours."]}}